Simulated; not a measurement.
{"formula": "C6H21BN3P", "space_group": "Cc", "property": "orbital make-up of the electronic states", "method": {"name": "r²SCAN+rVV10, with Löwdin's projections of the states", "program": "our DFT code", "known_error": "In our tests on 61 crystals, our DFT code and VASP agreed within 0.05 eV on a centre and 1 point on a share nine times in ten, but another choice of orbitals often changes a share by 10 to 60% of itself, and typically moves a centre by 0.1 eV, or by 0.3 for an early metal's d and 0.7 for a metal's p."}, "notes": ["Our DFT code projects the states on free atoms' orbitals, made orthogonal by Löwdin's method, and our own script averages over energy, so counts and shares are approximate.", "A shell's centre is the mean energy of the middle 80% of its filled states, over all its element's atoms, and its marks are the means around their 10% and 90% points. Its count includes its share of the bonds, so a formally empty shell has one too.", "Energies are from the valence-band top, and states are counted down to −12 eV. A shell may have gaps between its marks, so its centre is a mean and needn't be a level. Weight in a distant band can pull a mark far out, and the centre too.", "The shares of the highest filled and the lowest empty state are means over any states that are degenerate with them. Those within 0.3 eV can differ, since a flatter band nearby can outweigh that state.", "The remaining notes are on the crystal's structure and ground state.", "In a crystal of molecules, the gap in r²SCAN+rVV10 was typically 35 to 45% narrower than by G₀W₀ in our tests."], "caution": "Some of these results are doubtful; see the notes after them.", "values": {"filled_shells": {"C 2p": {"electrons_per_atom": 3.2, "centre_eV": -5.3, "lower_mark_eV": -7.8, "upper_mark_eV": -3.7}, "H 1s": {"electrons_per_atom": 0.7, "centre_eV": -4.86, "lower_mark_eV": -9.2, "upper_mark_eV": -1.6}, "B 2p": {"electrons_per_atom": 2.8, "centre_eV": -2.21, "lower_mark_eV": -3.6, "upper_mark_eV": -1.3}, "P 3p": {"electrons_per_atom": 2.0, "centre_eV": -5.7, "lower_mark_eV": -10.4, "upper_mark_eV": -2.0}, "N 2p": {"electrons_per_atom": 3.5, "centre_eV": -4.0, "lower_mark_eV": -8.1, "upper_mark_eV": -0.1}}, "shares_within_0.3_eV_of_the_valence_band_top_percent": {"N 2p": 70, "H 1s": 18, "C 2p": 5, "B 2p": 2, "P 3p": 1, "the rest": 3}, "shares_within_0.3_eV_of_the_conduction_band_bottom_percent": {"H 1s": 43, "C 2p": 4, "P 3p": 2, "N 2p": 1, "B 2p": 1, "the rest": 49}, "shares_of_the_highest_filled_state_percent": {"N 2p": 71, "H 1s": 18, "C 2p": 6, "B 2p": 1, "P 3p": 1, "the rest": 3}, "shares_of_the_lowest_empty_state_percent": {"H 1s": 44, "C 2p": 3, "P 3p": 1, "N 2p": 1, "B 2p": 1, "the rest": 49}}, "structure": {"cell": {"a": 12.834, "b": 10.785, "c": 7.547, "beta": 98.08}, "sites": [["C", "4a", 0, 0.038, 0], ["C", "4a", 0.0618, 0.276, 0.7391], ["C", "4a", 0.0674, 0.4247, 0.9833], ["C", "4a", 0.2232, 0.1138, 0.3701], ["C", "4a", 0.3025, 0.2034, 0.124], ["C", "4a", 0.3126, 0.4544, 0.4127], ["H", "4a", -0.0002, 0.0529, 0.4358], ["H", "4a", 0.0348, 0.1836, 0.6966], ["H", "4a", 0.035, 0.504, 0.9027], ["H", "4a", 0.0324, 0.3417, 0.633], ["H", "4a", 0.0485, 0.4357, 0.1186], ["H", "4a", 0.0744, 0.0842, 0.9904], ["H", "4a", 0.1528, 0.4248, 0.989], ["H", "4a", 0.1479, 0.277, 0.7559], ["H", "4a", 0.1486, 0.1623, 0.3281], ["H", "4a", 0.2185, 0.0216, 0.308], ["H", "4a", 0.2228, 0.2342, 0.0712], ["H", "4a", 0.2337, 0.1025, 0.5148], ["H", "4a", 0.2478, 0.4032, 0.3371], ["H", "4a", 0.2954, 0.4671, 0.55], ["H", "4a", 0.3189, 0.1179, 0.0545], ["H", "4a", 0.3168, 0.2572, 0.7283], ["H", "4a", 0.3175, 0.454, 0.8525], ["H", "4a", 0.3577, 0.2742, 0.0936], ["H", "4a", 0.3842, 0.0894, 0.7222], ["H", "4a", 0.474, 0.2404, 0.7883], ["H", "4a", 0.4931, 0.4766, 0.6419], ["B", "4a", 0.3945, 0.1999, 0.7008], ["P", "4a", 0.4097, 0.2369, 0.4592], ["N", "4a", 0.0269, 0.3065, 0.9098], ["N", "4a", 0.31, 0.184, 0.3163], ["N", "4a", 0.4121, 0.3896, 0.4089]], "relaxed_in": "r²SCAN+rVV10", "starting_structure": "a measured one from the Crystallography Open Database"}, "ground_state": {"method": "r²SCAN+rVV10", "program": "our DFT code", "energy_above_hull_meV_per_atom": 189, "magnetic_order": "none"}, "notes_on_the_results": {"notes": ["What a shell has below the lowest energy that is counted, as in the 2s bands of N, O and F, is left out, so its count can be short. That limit may run through a band here, so the marks and centres of P 3p may depend on it.", "The rest of the states lies in shells that aren't named, such as most elements' outer s, or in no orbital, as between the atoms. At the conduction-band bottom it is so large that the named shells are a poor description.", "The remaining notes are on the crystal's structure and ground state.", "Its volume ends 7% smaller than in the measured structure from which it began. The calculation leaves out thermal and zero-point expansion."]}, "run_times": {"this_property": ["Our DFT code, r²SCAN+rVV10 single point with density of states (64 atoms, 36 k-points, 392-point k-mesh for the density of states): 2.4 min on 16 vCPUs (AMD EPYC)."]}}